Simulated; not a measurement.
{"formula": "Ba3SrSn2O6", "space_group": "P-3m1", "property": "effective masses", "method": {"name": "r²SCAN without spin–orbit coupling or phonons, as the bare bands' conductivity masses, averaged over each edge's carriers at 300 K", "program": "The DFT code and BoltzTraP2 26.3.1", "known_error": "In our tests against HSE06 with spin–orbit coupling, r²SCAN's mean masses were 8% off for the electrons of 12 semiconductors and 13% off for the holes of nine, which were mostly too light."}, "notes": ["A carrier's mass is the harmonic mean over directions.", "The distance to the next band is the least at one k-point, among the states within 0.1 eV of the edge.", "The remaining notes are on the crystal's structure and ground state.", "The gap in r²SCAN is typically 20 to 30% too narrow, by our tests."], "values": {"electron_mass_mₑ": 0.65, "electron_masses_by_direction_mₑ": {"in the ab plane": 0.51, "along c": 1.4}, "electron_density_of_states_mass_mₑ": 1.1, "effective_density_of_conduction_states_at_300_K_per_cm3": 2.8e+19, "conduction_bottom_at": "K", "distance_to_the_next_conduction_band_eV": 1.78, "hole_mass_mₑ": 1.0, "hole_masses_by_direction_mₑ": {"in the ab plane": 0.82, "along c": 2.3}, "hole_density_of_states_mass_mₑ": 1.0, "effective_density_of_valence_states_at_300_K_per_cm3": 2.7e+19, "valence_top_at": "Γ", "distance_to_the_next_valence_band_eV": 0.86}, "structure": {"cell": {"a": 6.256, "c": 7.099}, "sites": [["Ba", "1a", 0, 0, 0], ["Ba", "2d", "1/3", "2/3", 0.3818], ["Sr", "1b", 0, 0, 0.5], ["Sn", "2d", "1/3", "2/3", 0.8617], ["O", "6i", 0.1772, 0.8228, 0.7043]], "relaxed_in": "r²SCAN", "starting_structure": "a calculated one from the Alexandria database"}, "ground_state": {"method": "r²SCAN", "program": "dft", "energy_above_hull_meV_per_atom": 14, "magnetic_order": "none"}, "run_times": {"this_property": ["r²SCAN single point with band energies (12 atoms, 4×4×4 k-mesh, bands at 38 k-points): 18 s on 4 vCPUs (AMD EPYC).", "r²SCAN single point with band energies, 4 runs (12 atoms, 4×4×4 k-mesh): from 9 s to 11 s (both of those: bands at 320 k-points) on 16 vCPUs (AMD EPYC), summing to 41 s.", "BoltzTraP2, band interpolation and Boltzmann transport (12 atoms, 4 bands, 451 irreducible k-points): 4 s on 4 vCPUs (Intel Xeon).", "Together these used 12 vCPU-minutes."]}}